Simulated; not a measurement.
{"formula": "Ni6Sb", "space_group": "R-3m", "property": "electric field gradients and quadrupole couplings", "method": {"name": "r²SCAN", "program": "our DFT code", "known_error": "In our tests on 74 crystals, 83 quadrupole couplings of various elements lay typically 10% from the measured ones, and within 25% four times in five, though small ones can be far off."}, "notes": ["The gradients are for atoms at rest. Vzz is the tensor's principal value of largest size. A coupling is the size of eQVzz/h, for the isotope's tabulated quadrupole moment Q (Stone, IAEA, INDC(NDS)-0833, 2021). A site's number counts its element's sites in the structure's order.", "Spin–orbit coupling is left out, which can move the gradients at and beside Sb. In our tests it moved some heavy elements' by next to nothing, and Bi's in Bi₂Se₃ by over half."], "caution": "Some of these results are doubtful; see the notes after them.", "structure": {"cell": {"a": 4.033, "c": 17.427}, "sites": [["Ni", "6c", 0, 0, 0.1449], ["Ni", "6c", 0, 0, 0.2826], ["Ni", "6c", 0, 0, 0.4338], ["Sb", "3a", 0, 0, 0]], "relaxed_in": "r²SCAN", "starting_structure": "a calculated one from the Alexandria database"}, "values": {"sites": {"Ni1": {"Vzz_1e21_V_per_m2": -0.77, "asymmetry": 0.0, "isotope": "61Ni", "quadrupole_coupling_size_MHz": 3.01, "highest_NQR_line_MHz": 1.5}, "Ni2": {"Vzz_1e21_V_per_m2": -0.91, "asymmetry": 0.0, "isotope": "61Ni", "quadrupole_coupling_size_MHz": 3.56, "highest_NQR_line_MHz": 1.78}, "Ni3": {"Vzz_1e21_V_per_m2": 1.97, "asymmetry": 0.0, "isotope": "61Ni", "quadrupole_coupling_size_MHz": 7.72, "highest_NQR_line_MHz": 3.86}, "Sb": {"Vzz_1e21_V_per_m2": 3.1, "asymmetry": 0.0, "Vzz_axis": "along c (towards a neighbouring Ni)", "isotope": "121Sb", "quadrupole_coupling_size_MHz": 40.7, "highest_NQR_line_MHz": 12.2}}}, "ground_state": {"method": "r²SCAN", "program": "our DFT code", "energy_above_hull_meV_per_atom": 115, "magnetic_order": "none", "kind_of_order_is_decided_in_this_method": false}, "notes_on_the_results": {"notes": ["By Löwdin's projections, Sb's p orbital along the axis of Vzz holds 1.22 electrons, and the two across it 1.25 each on average. These counts move charge from anions to cations, so they compare only between sites with like neighbours, and to about 0.03 electron. In our tests an imbalance of under 0.2 electron followed the gradient poorly.", "The gradient at Ni1, Ni2 and Ni3 is less sure than the known error says. In our repeats of gradients over 0.3 × 10²¹ V/m² that passed our other checks, our DFT code's and VASP's sizes differed by over a quarter at 17 of 48 sites of Ni and 12 of 44 of Ir, against 4% of all others.", "At Ni1, Ni2 and Ni3, a coarser mesh of k-points may change the gradient by up to a quarter, or by 0.04 × 10²¹ V/m² where it is small.", "The remaining notes are on the crystal's structure and ground state.", "The magnetic order is undecided, since the lowest states are too close to rank with confidence."]}, "run_times": {"this_property": ["Our DFT code, r²SCAN single point with electric field gradients (7 atoms, 5,324 k-points): 18 s on 16 vCPUs (AMD EPYC).", "Our DFT code, r²SCAN single point with electric field gradients (7 atoms, 2,560 k-points): 34 s on 4 vCPUs (AMD EPYC).", "Our DFT code, r²SCAN single point (7 atoms, 1,350 k-points): 25 s on 4 vCPUs (AMD EPYC).", "Together these used 8.7 vCPU-minutes."]}}